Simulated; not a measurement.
{"formula": "Hf2Ni2Cu2InAl", "space_group": "P-4m2", "property": "plasma frequency and Fermi velocity", "method": {"name": "r²SCAN", "program": "The DFT code and BoltzTraP2 26.3.1", "known_error": "In our tests on 28 metals, its plasma frequencies missed the measured ones by 13% in the median and were mostly too high, most of all in the magnets Fe and FeSn, at 1.7 and 2.6 times the measured."}, "notes": ["BoltzTraP2 interpolated the bands from 168 irreducible k-points. The sums over the Fermi surface are at 300 K, without spin–orbit coupling. The plasma frequency is Drude's, unscreened. All electrons are taken to have one mean free path λ, which isn't calculated. Correlations that make electrons heavier are left out."], "values": {"plasma_frequency_eV": 3.64, "rms_fermi_velocity_1e5_m_per_s": 4.4, "resistivity_times_mean_free_path_1e-16_ohm_m2": 17.1, "lowest_plasma_frequency_eV": 3.49, "highest_plasma_frequency_eV": 3.72, "resistivity_times_mean_free_path_along_best_axis_1e-16_ohm_m2": 16.4, "resistivity_times_mean_free_path_along_worst_axis_1e-16_ohm_m2": 18.8}, "structure": {"cell": {"a": 4.374, "c": 6.204}, "sites": [["Hf", "1a", 0, 0, 0], ["Hf", "1c", 0.5, 0.5, 0.5], ["Ni", "2g", 0, 0.5, 0.2667], ["Cu", "2g", 0, 0.5, 0.734], ["In", "1b", 0.5, 0.5, 0], ["Al", "1d", 0, 0, 0.5]], "relaxed_in": "r²SCAN", "starting_structure": "a calculated one from the Open Quantum Materials Database"}, "ground_state": {"method": "r²SCAN", "program": "dft", "energy_above_hull_meV_per_atom": 17, "magnetic_order": "none"}, "notes_on_the_results": {"notes": ["The plasma frequency is 3.72 eV in the ab plane and 3.49 along c, with a root mean square of 3.64. On their own k-mesh, these sums have 0.39 states per eV and atom at the Fermi level.", "The resistivity times λ is 16.4 × 10⁻¹⁶ Ω m² in the ab plane and 18.8 along c, with a harmonic mean of 17.1."]}, "run_times": {"this_property": ["r²SCAN single point with band energies, 2 runs (8 atoms, 392 k-points): 18 s (bands at 75 k-points) and 28 s (bands at 168 k-points) on 4 vCPUs (AMD EPYC).", "r²SCAN single point with band energies (8 atoms, 392 k-points, bands at 320 k-points): 16 s on 16 vCPUs (AMD EPYC).", "BoltzTraP2, band interpolation and Boltzmann transport, 2 runs (8 atoms, 6 bands): 9 s (75 irreducible k-points) and 9 s (168 irreducible k-points) on 4 vCPUs (AMD EPYC).", "Together these used 8.5 vCPU-minutes."]}}